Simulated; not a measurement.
{"material": "amorphous Si₄₄B₃₁C₂₀H₅ at 1.994 g/cm³", "family": "covalent amorphous films", "design": {"base": "Si", "second": "B", "second_percent": 31, "third": "H", "third_percent": 5, "fourth": "C", "fourth_percent": 20, "packing": 82}, "nominal_atomic_percent": {"B": 31.0, "C": 20.0, "H": 5.0, "Si": 44.0}, "method": "One cell of this glass, which learned potentials quenched from the melt and DFT then relaxed. One cell's values scatter about the glass's. Springs hindered gas molecules from forming while it was hot, and where there is Si they also hinder any O from bonding to C or H. The density is an input. So fast a quench leaves far more dangling bonds than a real film has, and the composition may really crystallise or unmix. VASP then calculated the cells in r²SCAN+rVV10 at one k-point, without spin. A cell counts as relaxed if no force is over 0.15 eV/Å. A learned potential proposes how the ions follow a strain or a field, and directions in which it slides are pinned. That can leave one cell's modulus a fifth too high. The moduli are Voigt's averages, an upper bound. Neighbours are counted within 0.4 Å of the sum of their covalent radii but not across four-membered rings, and their means are over the atoms other than hydrogen. The mean bond length averages each kind of bond's median, and leaves out bonds to hydrogen. The formation energy is from the elements' crystals and molecules, whose runs had their own cutoff and k-meshes, with no correction. The electrons' responses are plain r²SCAN's. The spectrum is of independent electrons on a finer mesh, with the empty bands raised by HSE06's shift. The index is at 633 nm, from ε∞ in a finite field, with that spectrum's dispersion. A defect's absorption can pull a cell's index below √ε∞.", "check_against_measurements": {"summary": "Against measurements on deposited films, at their measured densities, this method's mean error, and its root-mean-square error in a change, were: Young's modulus 15% high and 31% (9 cases, and 4 with no value); index 31% high and 76% (10 cases, and 7 with no value); dielectric constant κ 4% low and 23% (13 cases, and 1 with no value). Over amorphous materials of all sorts, they were 1% high and 2% for 50 bond lengths, and 1% high and 13% for 53 coordination numbers. The index did no better than predicting no change. No formation energy or thermal conductivity was compared.", "properties": {"Young's modulus": {"bar": "missed, with an error in a change of 31%, against a bar of 22% and 143% for predicting no change", "least_change_taken_as_resolved": "37%"}, "dielectric constant κ": {"bar": "missed, with an error in a change of 23%, against a bar of 15% and 40% for predicting no change", "least_change_taken_as_resolved": "27%"}, "mean bond length": {"bar": "missed, with an error in a change of 2.7% among films, against a bar of 2% and 22% for predicting no change", "least_change_taken_as_resolved": "4%"}, "mean coordination number": {"bar": "missed, with an error in a change of 13% (15% among films), against a bar of 10% and 69% for predicting no change", "least_change_taken_as_resolved": "17%"}}, "failed": {"refractive index": "an error in a change of 76%, against a bar of 3.5% and 18% for predicting no change"}}, "atoms_in_the_cell": {"B": 31, "C": 21, "H": 5, "Si": 45}, "density_g_per_cm3": 1.994, "youngs_modulus_gpa": 113.984, "mean_coordination": 4.052, "mean_bond_length_angstrom": 2.0, "formation_energy_ev_per_atom": 0.412, "pressure_gpa": -4.31, "bulk_modulus_gpa": 63.976, "shear_modulus_gpa": 47.373, "failures": [], "structure_from_the_learned_potential": {"cubic_cell_side_angstrom": 11.562, "positions_angstrom": {"B": [[4.793, 6.588, 8.42], [7.168, 7.918, 3.25], [7.1, 3.677, 7.031], [11.31, 5.536, 2.751], [7.884, 2.702, 8.489], [8.306, 4.393, 8.274], [3.151, 8.966, 4.311], [4.489, 1.276, 1.952], [11.219, 3.619, 2.804], [7.261, 4.753, 5.337], [1.212, 4.702, 11.052], [9.693, 3.09, 2.325], [4.608, 3.477, 10.392], [5.733, 9.101, 11.182], [10.059, 9.118, 0.425], [4.807, 3.976, 1.481], [11.013, 0.14, 0.18], [4.481, 2.41, 9.182], [2.887, 8.342, 5.976], [2.5, 2.994, 2.105], [11.087, 0.982, 9.198], [3.35, 6.365, 5.548], [2.245, 7.498, 4.695], [10.898, 2.669, 10.826], [1.03, 0.159, 2.411], [9.777, 4.639, 3.23], [5.908, 7.729, 0.764], [4.707, 11.487, 2.96], [8.975, 4.659, 4.733], [7.344, 8.453, 11.453], [8.119, 3.306, 5.529]], "C": [[5.944, 8.261, 2.365], [3.657, 5.973, 8.967], [5.976, 7.059, 7.635], [9.942, 3.856, 10.886], [4.689, 4.443, 11.46], [10.034, 10.614, 0.896], [4.246, 8.998, 5.598], [7.197, 7.953, 4.846], [8.789, 8.166, 0.37], [4.634, 6.369, 4.641], [0.881, 0.446, 0.781], [10.445, 1.127, 10.605], [7.789, 5.269, 11.436], [5.006, 10.217, 0.354], [7.799, 9.506, 7.501], [4.092, 2.74, 2.221], [5.746, 4.906, 2.219], [9.892, 5.878, 2.132], [0.874, 3.123, 10.747], [6.805, 9.169, 10.086], [7.563, 2.175, 9.906]], "H": [[10.764, 0.184, 8.367], [11.126, 8.614, 0.167], [4.48, 9.964, 6.045], [6.78, 9.648, 7.086], [2.112, 8.565, 6.857]], "Si": [[1.595, 2.126, 0.536], [5.701, 4.951, 4.058], [8.319, 6.528, 5.434], [8.837, 6.721, 10.626], [1.226, 4.558, 1.621], [1.621, 2.128, 5.66], [5.973, 1.185, 9.717], [7.464, 10.665, 9.132], [10.599, 4.84, 7.815], [2.794, 10.566, 3.002], [10.906, 5.363, 10.251], [7.353, 8.028, 8.71], [8.209, 3.894, 10.256], [8.995, 1.262, 2.743], [0.347, 6.995, 4.171], [4.798, 2.821, 3.946], [8.551, 8.946, 5.761], [9.211, 4.559, 0.978], [2.94, 1.031, 9.015], [2.355, 11.433, 11.115], [10.68, 10.953, 2.701], [10.273, 8.86, 3.871], [1.073, 2.176, 3.332], [3.13, 5.545, 10.722], [4.963, 3.329, 7.434], [10.521, 5.789, 5.671], [8.597, 0.72, 10.513], [4.257, 7.561, 3.164], [9.283, 2.853, 7.116], [7.268, 5.742, 7.304], [3.763, 7.338, 0.724], [1.025, 2.321, 9.037], [4.066, 1.759, 5.958], [1.23, 3.835, 7.272], [8.976, 7.528, 2.224], [5.564, 0.57, 4.614], [5.527, 7.665, 5.731], [3.251, 5.153, 7.286], [2.414, 0.192, 6.753], [7.421, 1.879, 4.343], [3.269, 9.67, 0.792], [8.224, 11.324, 1.127], [6.142, 5.674, 0.62], [4.795, 0.455, 0.076], [5.921, 10.175, 1.993]]}}, "structure_relaxed_by_dft": {"cubic_cell_side_angstrom": 11.562, "positions_angstrom": {"B": [[4.81, 6.623, 8.454], [7.18, 7.903, 3.238], [6.946, 3.68, 7.001], [11.243, 5.499, 2.777], [7.945, 2.72, 8.513], [8.046, 4.343, 8.316], [3.213, 9.044, 4.317], [4.394, 1.344, 2.103], [11.154, 3.597, 2.896], [7.185, 4.648, 5.397], [1.162, 4.766, 11.041], [9.699, 3.038, 2.237], [4.57, 3.447, 10.423], [5.665, 9.081, 11.158], [10.069, 9.105, 0.379], [4.747, 3.94, 1.573], [11.032, 0.137, 0.13], [4.46, 2.406, 9.176], [2.912, 8.345, 5.953], [2.34, 3.084, 2.054], [11.07, 1.035, 9.098], [3.437, 6.445, 5.651], [2.295, 7.618, 4.589], [10.867, 2.659, 10.76], [1.103, 0.216, 2.413], [9.779, 4.591, 3.317], [5.887, 7.688, 0.773], [4.828, 11.482, 2.878], [8.916, 4.605, 4.767], [7.309, 8.421, 11.47], [8.169, 3.268, 5.669]], "C": [[5.935, 8.258, 2.386], [3.728, 5.992, 9.065], [5.966, 7.087, 7.612], [9.914, 3.858, 10.814], [4.653, 4.388, 11.534], [10.063, 10.597, 0.86], [4.29, 9.055, 5.576], [7.211, 7.93, 4.83], [8.783, 8.163, 0.347], [4.617, 6.383, 4.644], [0.905, 0.448, 0.737], [10.461, 1.1, 10.55], [7.757, 5.243, 11.467], [4.975, 10.197, 0.359], [7.799, 9.45, 7.521], [3.884, 2.762, 2.31], [5.719, 4.817, 2.302], [9.831, 5.833, 2.181], [0.849, 3.147, 10.712], [6.757, 9.141, 10.1], [7.58, 2.1, 9.917]], "H": [[10.797, 0.188, 8.293], [11.126, 8.572, 0.113], [4.506, 10.036, 6.004], [6.784, 9.574, 7.085], [2.179, 8.592, 6.864]], "Si": [[1.54, 2.148, 0.486], [5.618, 4.872, 4.125], [8.303, 6.495, 5.49], [8.802, 6.687, 10.602], [1.126, 4.595, 1.562], [1.992, 2.321, 5.498], [5.942, 1.218, 9.788], [7.394, 10.668, 9.163], [10.991, 4.829, 7.658], [2.838, 10.627, 2.96], [10.88, 5.36, 10.167], [7.341, 7.999, 8.748], [8.125, 3.868, 10.271], [9.088, 1.191, 2.718], [0.39, 7.024, 4.075], [4.163, 2.993, 4.216], [8.58, 8.91, 5.775], [9.197, 4.505, 0.961], [2.907, 1.035, 8.95], [2.363, 11.413, 11.104], [10.758, 10.952, 2.667], [10.312, 8.863, 3.81], [0.98, 2.18, 3.352], [3.112, 5.525, 10.779], [4.962, 3.287, 7.387], [10.549, 5.849, 5.595], [8.622, 0.67, 10.498], [4.256, 7.558, 3.122], [9.433, 3.13, 7.269], [7.233, 5.737, 7.334], [3.776, 7.335, 0.716], [1.032, 2.362, 8.981], [4.229, 1.415, 6.136], [1.485, 3.879, 7.228], [8.96, 7.506, 2.224], [5.624, 0.939, 4.339], [5.547, 7.708, 5.73], [3.414, 5.158, 7.337], [2.372, 0.171, 6.715], [7.712, 1.8, 4.437], [3.231, 9.63, 0.794], [8.233, 11.289, 1.095], [6.109, 5.612, 0.698], [4.715, 0.456, 0.16], [5.987, 10.135, 1.934]]}}, "run_times": ["melt and quenches on learned NEPs in LAMMPS, and an anneal on PET-MAD-S 1.6, 6 runs (102 to 106 atoms): 5,297 to 5,809 s each on 4 vCPUs (AMD EPYC).", "r²SCAN+rVV10 relaxation in VASP, 6 runs (102 to 106 atoms): 1,166 to 1,955 s each on 16 vCPUs (AMD EPYC, Intel Xeon).", "r²SCAN response to a field in VASP, 4 runs (105 to 106 atoms): 1,342 to 2,038 s each on 16 vCPUs (AMD EPYC, Intel Xeon).", "r²SCAN+rVV10 force constants in VASP, with no result: 565 s on 16 vCPUs (AMD EPYC).", "r²SCAN+rVV10 elastic constants in VASP, 6 runs (102 to 106 atoms): 1,312 to 3,798 s each on 16 vCPUs (AMD EPYC).", "HSE06 levels in VASP, 4 runs (105 to 106 atoms): 80 to 119 s each on 16 vCPUs (AMD EPYC).", "r²SCAN optical spectrum in VASP, 4 runs (105 to 106 atoms): 636 to 993 s each on 16 vCPUs (AMD EPYC).", "r²SCAN+rVV10 force constants in VASP, 3 runs (105 to 106 atoms): 749 to 950 s each on 16 vCPUs (AMD EPYC)."]}